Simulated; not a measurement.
{"formula": "CeGeOSe2", "space_group": "P2_1/m", "property": "band gap", "method": {"name": "HSE06, without phonons or spin–orbit coupling", "program": "dft", "known_error": "In our tests HSE06 left no gap in two magnets that are measured to have one of about 1 eV or more."}, "notes": ["The calculation keeps the crystal's symmetry, so it could miss a gap that needs orbitals or charges to order, or atoms to pair.", "The remaining notes are on the crystal's structure and ground state.", "r²SCAN leaves the 4f electron of trivalent Ce at the Fermi level, which can make an insulator a metal. A partly filled 4f shell has several states in r²SCAN, and a calculation can end in one that is up to 0.1 eV per atom above the lowest."], "caution": "Some of these results are doubtful; see the notes after them.", "structure": {"cell": {"a": 3.95, "b": 3.898, "c": 13.371, "beta": 90.27}, "sites": [["Ce", "2e", 0.2498, 0.25, 0.0951], ["Ge", "2e", 0.2908, 0.25, 0.6068], ["O", "2e", 0.7505, 0.25, 0.0003], ["Se", "2e", 0.2473, 0.25, 0.8002], ["Se", "2e", 0.2751, 0.25, 0.3908]], "relaxed_in": "r²SCAN", "starting_structure": "a calculated one from the Alexandria database"}, "values": {"band_gap_eV": 0.0, "sizes_of_the_largest_moments_within_atomic_spheres_μB": {"Ce": 0.66}}, "ground_state": {"method": "r²SCAN", "program": "dft", "energy_above_hull_meV_per_atom": 29, "band_gap_eV": 0.0, "magnetic_order": "ferromagnetic", "kind_of_order_is_decided_in_this_method": false}, "notes_on_the_results": {"notes": ["Neither spin has a gap at the Fermi level in HSE06.", "HSE06's state is the lower of two that were found with the d or f orbitals filled differently, by 10 meV per atom.", "The remaining notes are on the crystal's structure and ground state.", "The crystal's relaxation began in space group P4/nmm with 10 atoms in the primitive cell, and didn't keep that symmetry.", "The magnetic order is undecided, since an order that lay near or below parallel spins in rougher runs has no final run on this structure. DFT often gives a metal weak moments that the real one lacks, so this one's may not be real."]}, "run_times": {"this_property": ["HSE06 single point with band energies, 2 runs (10 atoms, 98 k-points, bands at 14 k-points, spin-polarised): 19 to 23 min each on 16 vCPUs (Intel Xeon).", "PBEsol+U single point, 2 runs (10 atoms, 12 k-points, spin-polarised): 15 to 31 s each on 4 vCPUs (Intel Xeon).", "PBEsol+U search for the lowest filling of the orbitals (10 atoms, 12 k-points, spin-polarised, light settings): 2.3 min on 4 vCPUs (Intel Xeon).", "Together these used 11 vCPU-hours."]}}